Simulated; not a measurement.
{"formula": "Y4ZrAg5", "space_group": "P4/mmm", "property": "relaxed structure and formation energy", "method": {"name": "r²SCAN", "program": "dft", "known_error": "On alloys and other crystals with few anions or none in our tests, it missed measured formation enthalpies by 0.05 eV per atom and volumes by 1.5% on average. Its competing phases and elements may have used any of our builds. Put on one zero, their energies agreed within 0.13 meV per atom in nine of ten, but about one magnetic run in fifty ended in another state."}, "notes": ["A learned potential took the relaxation's first steps, and DFT finished it. No distortion of lower symmetry was looked for, except any that an order of spins or orbitals brings, so the crystal may be unstable against one.", "The hull is built from a list of measured and predicted phases of these elements, in the same method. Most of those were relaxed by a learned potential and then loosely by DFT, which in a few left the potential's cell as it was.", "In our tests the cohesive energies of 22 transition metals missed by 0.4 eV per atom on average, and a compound carries its elements' errors in proportion.", "The states at the Fermi level are averaged over about 0.1 eV.", "A label such as Y1 counts that element's sites, in the structure's order.", "The formation energy is relative to hcp Y (ferromagnetic in r²SCAN, unlike the real metal; the moments lower that metal by about 40 meV per Y atom), ω-Zr (lower in r²SCAN than its usual form) and fcc Ag.", "Our list of phases has no other structure of this formula, so none was compared.", "r²SCAN can give a metal moments that are too large, or that the real one lacks, and can choose the wrong order."], "values": {"formation_energy_eV_per_atom": -0.242, "energy_above_hull_meV_per_atom": 47, "cohesive_energy_eV_per_atom": 3.89, "band_gap_eV": 0.0, "states_at_fermi_level_per_eV_per_atom": 0.56, "unenhanced_sommerfeld_coefficient_mJ_per_K2_per_mol_of_atoms": 1.32, "density_g_per_cm3": 7.1, "volume_Å3_per_atom": 23.06, "magnetic_order": "ferromagnetic", "kind_of_order_is_decided_in_this_method": true, "net_moment_μB_per_formula_unit": 1.18, "dimensions_of_bonding": 3, "is_polar": false, "nearest_neighbours_Å": {"Zr–Ag": 3.0, "Y–Ag": 3.13}, "neighbours": {"Y1": "8 Ag (4 at 3.13 and 4 at 3.14 Å), 1 Zr at 3.43 Å and 5 Y (4 at 3.59 and 1 at 3.66 Å)", "Y2": "8 Ag at 3.13 Å and 6 Y (4 at 3.59, 1 at 3.66 and 1 at 3.67 Å)", "Zr": "8 Ag at 3.00 Å, 2 Y at 3.43 Å and 4 Zr at 3.59 Å", "Ag1": "8 Y at 3.13 Å and 6 Ag (4 at 3.59 and 2 at 3.66 Å)", "Ag2": "4 Zr at 3.00 Å, 4 Y at 3.13 Å and 6 Ag (1 at 3.19, 4 at 3.59 and 1 at 3.67 Å)", "Ag3": "8 Y (4 at 3.13 and 4 at 3.14 Å) and 6 Ag (4 at 3.59, 1 at 3.66 and 1 at 3.67 Å)"}, "lowest_mixture_of_other_formulas": [{"formula": "YAg", "space_group": "Pm-3m", "share_of_atoms": 0.6, "formation_energy_eV_per_atom": -0.323, "structure_is_from": "the Materials Project"}, {"formula": "YAg2", "space_group": "I4/mmm", "share_of_atoms": 0.3, "formation_energy_eV_per_atom": -0.315, "structure_is_from": "the Materials Project"}, {"formula": "Zr", "share_of_atoms": 0.1}], "energy_above_that_mixture_meV_per_atom": 47}, "structure": {"cell": {"a": 3.594, "c": 17.851}, "sites": [["Y", "2g", 0, 0, 0.1921], ["Y", "2g", 0, 0, 0.3973], ["Zr", "1a", 0, 0, 0], ["Ag", "1d", 0.5, 0.5, 0.5], ["Ag", "2h", 0.5, 0.5, 0.0893], ["Ag", "2h", 0.5, 0.5, 0.295]], "relaxed_in": "r²SCAN", "before_relaxation": {"source": "a calculated one from the Alexandria database", "space_group": "P4/mmm", "cell": {"a": 3.591, "c": 18.16}, "sites": [["Y", "2g", 0, 0, 0.1924], ["Y", "2g", 0, 0, 0.3972], ["Zr", "1a", 0, 0, 0], ["Ag", "1d", 0.5, 0.5, 0.5], ["Ag", "2h", 0.5, 0.5, 0.0894], ["Ag", "2h", 0.5, 0.5, 0.2951]]}}, "run_times": {"relaxation_and_ground_state": ["The learned potential PET-MAD, first guess at the structure, which DFT may not use (10 atoms): 14 s on 4 vCPUs (AMD EPYC).", "r²SCAN single point, 7 runs (10 atoms): from 10 s (144 k-points, light settings) to 27 s (256 k-points, spin-polarised, light settings) on 4 vCPUs (AMD EPYC), summing to 2.1 min.", "r²SCAN single point, 8 runs (spin-polarised): from 15 s (20 atoms, 98 k-points, light settings) to 61 s (40 atoms, 64 k-points, light settings) on 16 vCPUs (AMD EPYC), summing to 3.5 min.", "r²SCAN relaxation, 2 runs (10 atoms, spin-polarised): 19 s (200 k-points, 5 steps) and 26 s (392 k-points, 4 steps) on 16 vCPUs (AMD EPYC).", "r²SCAN single point with band energies (10 atoms, 392 k-points, bands at 124 k-points, spin-polarised): 24 s on 16 vCPUs (AMD EPYC).", "Together these used 84 vCPU-minutes."]}}